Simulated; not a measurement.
{"subject": "Diffusion of Te along the coincidence interface of Cu(111) with N-terminated TiN(111)", "series": ["Solutes and the host's own atoms diffusing along the coincidence interface of Cu(111) with N-terminated TiN(111), in which the moving element changes", "Diffusion of Te along interfaces of Cu (fcc), in which the liner or cap changes"], "method": "Plane-wave PAW r²SCAN, at a cutoff of 510 eV, with no spin–orbit coupling, zero-point energy, tunnelling or entropy. The periodic cell has 147 sites and one defect, 8.8 Å from its images. Its size is fixed, as are the atoms at its second interface, 14.0 Å away through the Cu and 8.9 Å on the other side. The perfect crystal's cell has 108 sites, and meshes that are about as dense. A learned potential proposed the defect's forms and the hops between them, some of several atoms at once, from 4.5 Å into the Cu, where heights are negative, to 1.0 Å beyond the interface. The guest wasn't tried on the sites of the TiN or inside that, where it may lie lower. An optimiser of ours then relaxed on r²SCAN's forces the forms that might be lowest, and the forms and saddles of the lowest routes, aiming at 0.03 eV/Å, on 6 k-points and with a Gaussian smearing of 0.25 eV. Those runs had no spin. It passed by those of the host's hops that the potential, corrected by the case's DFT results, put about 0.3 eV or more under their route's top. Hops in which atoms pass from site to site in a ring round the cell were left out. Each relaxed hop was traced from end to end, in steps that move no atom by more than about 1 Å, so a short one may have no points but its ends and its top. No frequencies were calculated. Each energy is a single point on 36 k-points, with a search for lower electronic states, extrapolated from a smearing of 0.15 eV. There the program solves a few k-points and interpolates to the rest, and the search's trials take a coarser mesh. The other methods are such single points on r²SCAN's deciding structures, on 36 k-points, scaled to their own volume of Cu: PBEsol (480 eV, lengths × 0.9964) and RPBE (480 eV, lengths × 1.0269). Lengths, charges and moments are r²SCAN's. A route is a chain of hops that carries Te on without end, at least partly along the named direction, and its migration barrier is its highest point over that defect's lowest form. A guest and its vacancy or extra atom travel together, within about half the cell's width, so routes on which they part are left out. Each activation energy counts from the lowest state in its own cell, so where the interface binds the mover it can have a higher one than the crystal and still carry more. An activation energy adds the cost of forming that defect from the lowest state of Te in the same cell, with the host's atoms taken from or given to the perfect crystal.", "known_errors": "In random cases without a gap, a second search, twice as hard and on another potential, changed the easiest direction's value by 0.03 eV on average (2% of the mean value), and by over 0.1 eV in 4 of 32, and the other direction's by 0.02 eV on average (1% of the mean value), and by over 0.1 eV in 3 of 32. In tests, mostly of metals' grain boundaries, a new search in a cell of about twice the area changed the easiest direction's value by 0.15 eV on average (8% of the mean value), and by over 0.1 eV in 7 of 12, and the other direction's by 0.13 eV on average (6% of the mean value), and by over 0.1 eV in 3 of 11. One ordered boundary or interface at 0 K isn't a real one, which is more disordered and has many routes.", "lab_check": "This sort missed its lab check, of activation energies along wires' interfaces. Differences between liners or caps were off by 0.39 eV, or 128% of their measured size. Real liners and caps are often amorphous, and ours are crystals.", "clean_interface": {"method": "r²SCAN", "surface_cells_of_wire_and_partner": [4, 3], "angle_between_their_shortest_lattice_vectors_deg": 30.0, "wire_strain_percent": 0, "partner_principal_strains_percent": [-2.4, -2.4], "wire_thickness_A": 14.0, "partner_thickness_A": 8.9, "wire_atoms_in_a_full_layer": 12, "wire_atoms_added_at_the_interface": 0, "wires_outer_layers": [{"atoms": 12, "spacing_from_the_partners_first_layer_A": 1.69}], "pairs_across_the_interface": {"Cu-N": {"shortest_A": 1.9, "within_2.44_A": {"pairs_per_nm2": 31.6, "mean_A": 2.13}}, "Cu-Ti": {"shortest_A": 2.81, "within_3.5_A": {"pairs_per_nm2": 27.1, "mean_A": 3.06}}}, "work_of_separation_J_m2": 2.07, "work_of_parting_one_layer_within_the_wire_J_m2": 3.47, "found_by": "learned potentials' searches over translations and the number of the wire's atoms, with the lowest forms relaxed in r²SCAN. The orientation and termination were chosen, and the interface was kept sharp."}, "in_the_perfect_crystal": [{"defect": "Te on a site", "searched": {"PET-MAD": {"starts": 5, "forms": 1}, "r²SCAN": {"forms": 1}}, "forms": [{"form": "A", "Te": {"neighbours_A": {"Cu": [2.63, 2.63, 2.63, 2.63, 2.64, 2.64, 2.64, 2.64, 2.64, 2.64, 2.64, 2.64]}, "next_atom_beyond_those_A": 3.61, "Voronoi_volume_A3": 13.0, "from_the_nearest_Cu_site_A": 0.0, "Bader_charge_e": -0.15}, "over_the_lowest_form_eV": {"r²SCAN": 0.0}}], "lowest_form_over_the_lowest_state_of_Te_here_eV": {"r²SCAN": 0.0, "PBEsol": 0.0, "RPBE": 0.0}}, {"defect": "Te in place of Cu, with one Cu vacancy", "searched": {"PET-MAD": {"starts": 20, "forms": 5, "paths": 9}, "r²SCAN": {"forms": 2, "paths": 2, "further_tops_looked_at": 2}}, "forms": [{"form": "A", "Te": {"neighbours_A": {"Cu": [2.57, 2.57, 2.57, 2.57, 2.63, 2.63, 2.71, 2.72, 2.72, 2.72, 2.76]}, "next_atom_beyond_those_A": 3.43, "Voronoi_volume_A3": 14.4, "from_the_nearest_Cu_site_A": 0.22, "Bader_charge_e": -0.14}, "emptiest_Cu_site_before_it_was_emptied": {"neighbours_A": {"Cu": [2.53, 2.53, 2.53, 2.53, 2.53, 2.53, 2.53, 2.53, 2.53, 2.53, 2.53, 2.53]}, "next_atom_beyond_those_A": 3.58, "Voronoi_volume_A3": 11.4}, "nearest_atom_to_that_site_now_A": 2.31, "Te_to_that_A": 2.31, "over_the_lowest_form_eV": {"r²SCAN": 0.0}}, {"form": "B", "Te": {"neighbours_A": {"Cu": [2.62, 2.63, 2.63, 2.63, 2.63, 2.64, 2.64, 2.65, 2.65, 2.65, 2.65, 2.65]}, "next_atom_beyond_those_A": 3.59, "Voronoi_volume_A3": 13.0, "from_the_nearest_Cu_site_A": 0.02, "Bader_charge_e": -0.15}, "emptiest_Cu_site_before_it_was_emptied": {"neighbours_A": {"Cu": [2.53, 2.53, 2.53, 2.53, 2.53, 2.53, 2.53, 2.53, 2.53, 2.53, 2.53, 2.53]}, "next_atom_beyond_those_A": 3.58, "Voronoi_volume_A3": 11.4}, "nearest_atom_to_that_site_now_A": 2.42, "Te_to_that_A": 4.36, "over_the_lowest_form_eV": {"r²SCAN": 0.55}}], "lowest_form_over_the_lowest_state_of_Te_here_eV": {"r²SCAN": 0.6, "PBEsol": 0.73, "RPBE": 0.54}, "main_hops": [{"hop": 1, "between_forms": ["A", "A"], "atoms_that_move_A": [["Te", 2.1]], "Te_at_the_top": {"neighbours_A": {"Cu": [2.46, 2.46, 2.46, 2.47, 2.82, 2.82, 2.82, 2.82]}, "next_atom_beyond_those_A": 3.35, "Voronoi_volume_A3": 15.9, "Bader_charge_e": -0.1}, "top_over_its_two_ends_eV": {"r²SCAN": [0.47, 0.47]}, "top_over_the_lowest_form_eV": {"r²SCAN": 0.47}}, {"hop": 2, "between_forms": ["A", "B"], "atoms_that_move_A": [["Cu", 2.41]], "Cu_at_the_top": {"neighbours_A": {"Cu": [2.33, 2.34, 2.35, 2.37]}, "next_atom_beyond_those_A": 2.67, "Voronoi_volume_A3": 14.6, "Bader_charge_e": 0.08}, "top_over_its_two_ends_eV": {"r²SCAN": [0.93, 0.39]}, "top_over_the_lowest_form_eV": {"r²SCAN": 0.93}}], "lowest_route_in_any_direction": {"hops_in_a_repeat": 7, "repeat_A": 2.53, "highest_hop": 2, "migration_barrier_eV": {"r²SCAN": 0.93, "PBEsol": 0.93, "RPBE": 0.79}}}, {"defect": "Te as an interstitial, or on a site beside an interstitial Cu atom", "not_calculated": "The learned potential put this defect's forms, and any routes that it found, over 1 eV above another's."}], "at_the_interface": [{"defect": "Te on a site", "searched": {"PET-MAD": {"starts": 20, "forms": 4}, "r²SCAN": {"forms": 3}}, "forms": [{"form": "A", "Te": {"height_A": -2.92, "neighbours_A": {"Cu": [2.54, 2.59, 2.6, 2.6, 2.62, 2.63, 2.63, 2.63, 2.64, 2.65, 2.68, 2.68]}, "next_atom_beyond_those_A": 3.57, "Voronoi_volume_A3": 12.8, "from_the_nearest_Cu_site_A": 0.03, "Bader_charge_e": -0.13}, "over_the_lowest_form_eV": {"r²SCAN": 0.0}}, {"form": "B", "Te": {"height_A": -2.86, "neighbours_A": {"Cu": [2.61, 2.61, 2.61, 2.62, 2.62, 2.63, 2.63, 2.64, 2.64, 2.67, 2.67, 2.68]}, "next_atom_beyond_those_A": 3.5, "Voronoi_volume_A3": 12.9, "from_the_nearest_Cu_site_A": 0.01, "Bader_charge_e": -0.13}, "over_the_lowest_form_eV": {"r²SCAN": 0.05}}], "lowest_form_over_the_lowest_state_of_Te_here_eV": {"r²SCAN": 0.36, "PBEsol": 0.15, "RPBE": 0.35}}, {"defect": "Te in place of Cu, with one Cu vacancy", "searched": {"PET-MAD": {"starts": 96, "forms": 62, "paths": 155}, "r²SCAN": {"forms": 16, "paths": 6, "further_tops_looked_at": 10}}, "forms": [{"form": "A", "Te": {"height_A": -2.69, "neighbours_A": {"Cu": [2.57, 2.57, 2.57, 2.57, 2.62, 2.63, 2.67, 2.68, 2.76, 2.76, 2.77]}, "next_atom_beyond_those_A": 3.35, "Voronoi_volume_A3": 14.2, "from_the_nearest_Cu_site_A": 0.2, "Bader_charge_e": -0.14}, "emptiest_Cu_site_before_it_was_emptied": {"height_A": -0.81, "neighbours_A": {"N": [2.17, 2.18]}, "next_atom_beyond_those_A": 2.51, "Voronoi_volume_A3": 10.9}, "nearest_atom_to_that_site_now_A": 2.19, "Te_to_that_A": 2.32, "over_the_lowest_form_eV": {"r²SCAN": 0.0}}, {"form": "B", "Te": {"height_A": -2.77, "neighbours_A": {"Cu": [2.51, 2.55, 2.57, 2.59, 2.61, 2.65, 2.66, 2.7, 2.7, 2.7, 2.72]}, "next_atom_beyond_those_A": 3.41, "Voronoi_volume_A3": 14.0, "from_the_nearest_Cu_site_A": 0.17, "Bader_charge_e": -0.14}, "emptiest_Cu_site_before_it_was_emptied": {"height_A": -0.81, "neighbours_A": {"N": [2.17, 2.18]}, "next_atom_beyond_those_A": 2.51, "Voronoi_volume_A3": 10.9}, "nearest_atom_to_that_site_now_A": 2.19, "Te_to_that_A": 2.38, "over_the_lowest_form_eV": {"r²SCAN": 0.03}}, {"form": "C", "Te": {"height_A": -2.84, "neighbours_A": {"Cu": [2.56, 2.56, 2.56, 2.6, 2.62, 2.68, 2.71, 2.72, 2.72, 2.75, 2.77]}, "next_atom_beyond_those_A": 3.29, "Voronoi_volume_A3": 14.4, "from_the_nearest_Cu_site_A": 0.23, "Bader_charge_e": -0.12}, "emptiest_Cu_site_before_it_was_emptied": {"height_A": -2.91, "neighbours_A": {"Cu": [2.44, 2.51, 2.51, 2.52, 2.52, 2.52, 2.53, 2.53, 2.54, 2.55, 2.55, 2.56]}, "next_atom_beyond_those_A": 3.56, "Voronoi_volume_A3": 11.4}, "nearest_atom_to_that_site_now_A": 2.29, "Te_to_that_A": 2.29, "over_the_lowest_form_eV": {"r²SCAN": 0.97}}, {"form": "D", "Te": {"height_A": -2.9, "neighbours_A": {"Cu": [2.54, 2.54, 2.56, 2.57, 2.59, 2.64, 2.7, 2.72, 2.76, 2.77, 2.77]}, "next_atom_beyond_those_A": 3.42, "Voronoi_volume_A3": 14.3, "from_the_nearest_Cu_site_A": 0.23, "Bader_charge_e": -0.12}, "emptiest_Cu_site_before_it_was_emptied": {"height_A": -2.86, "neighbours_A": {"Cu": [2.52, 2.52, 2.52, 2.52, 2.52, 2.52, 2.53, 2.53, 2.53, 2.55, 2.55, 2.55]}, "next_atom_beyond_those_A": 3.49, "Voronoi_volume_A3": 11.5}, "nearest_atom_to_that_site_now_A": 2.29, "Te_to_that_A": 2.29, "over_the_lowest_form_eV": {"r²SCAN": 0.98}}], "lowest_form_over_the_lowest_state_of_Te_here_eV": {"r²SCAN": 0.0, "PBEsol": 0.0, "RPBE": 0.0}, "main_hops": [{"hop": 1, "between_forms": ["one that isn't listed", "one that isn't listed"], "atoms_that_move_A": [["Cu", 2.6]], "Cu_at_the_top": {"height_A": -1.82, "neighbours_A": {"Cu": [2.3, 2.34, 2.38, 2.43, 2.58, 2.72, 2.8], "Te": [2.69]}, "next_atom_beyond_those_A": 2.99, "Voronoi_volume_A3": 14.1, "Bader_charge_e": 0.11}, "top_over_the_lowest_form_eV": {"r²SCAN": 1.36}}, {"hop": 2, "between_forms": ["one that isn't listed", "one that isn't listed"], "atoms_that_move_A": [["Te", 2.03]], "Te_at_the_top": {"height_A": -2.82, "neighbours_A": {"Cu": [2.43, 2.44, 2.45, 2.5]}, "next_atom_beyond_those_A": 2.79, "Voronoi_volume_A3": 15.7, "Bader_charge_e": -0.08}, "top_over_the_lowest_form_eV": {"r²SCAN": 1.4}}, {"hop": 3, "between_forms": ["C", "D"], "atoms_that_move_A": [["Te", 2.07]], "Te_at_the_top": {"height_A": -2.88, "neighbours_A": {"Cu": [2.44, 2.46, 2.48, 2.48, 2.69, 2.79, 2.83, 2.84]}, "next_atom_beyond_those_A": 3.32, "Voronoi_volume_A3": 15.7, "Bader_charge_e": -0.07}, "top_over_its_two_ends_eV": {"r²SCAN": [0.47, 0.46]}, "top_over_the_lowest_form_eV": {"r²SCAN": 1.44}}], "lowest_route_along_[-101]": {"hops_in_a_repeat": 18, "repeat_A": {"[-101]": 5.06, "[1-21]": 0.0}, "highest_hop": 3, "migration_barrier_eV": {"r²SCAN": 1.44, "PBEsol": 1.32, "RPBE": 1.29}}, "lowest_route_along_[1-21]": {"hops_in_a_repeat": 18, "repeat_A": {"[-101]": 2.53, "[1-21]": 4.38}, "highest_hop": 3, "migration_barrier_eV": {"r²SCAN": 1.44, "PBEsol": 1.32, "RPBE": 1.29}}}, {"defect": "Te as an interstitial, or on a site beside an interstitial Cu atom", "not_calculated": "The learned potential put this defect's forms, and any routes that it found, over 1 eV above another's."}], "result": {"in the perfect crystal": {"carried_in_r²SCAN_by": "Te in place of Cu, with one Cu vacancy", "activation_energy_eV": {"r²SCAN": 1.54, "PBEsol": 1.66, "RPBE": 1.34}}, "along [-101]": {"carried_in_r²SCAN_by": "Te in place of Cu, with one Cu vacancy", "activation_energy_eV": {"r²SCAN": 1.44, "PBEsol": 1.32, "RPBE": 1.29}}, "along [1-21]": {"carried_in_r²SCAN_by": "Te in place of Cu, with one Cu vacancy", "activation_energy_eV": {"r²SCAN": 1.44, "PBEsol": 1.32, "RPBE": 1.29}}, "segregation_energy_eV_negative_if_bound": {"r²SCAN": -0.14, "PBEsol": -0.01, "RPBE": -0.25}, "easiest_top_over_the_lowest_state_in_the_perfect_crystal_eV": {"r²SCAN": 1.3, "PBEsol": 1.32, "RPBE": 1.04}, "easiest_direction_less_the_perfect_crystal_eV": {"r²SCAN": -0.1, "PBEsol": -0.33, "RPBE": -0.04}, "agreement": "In r²SCAN and PBEsol the activation energy is lower along the interface. In RPBE the difference is within 0.05 eV of zero. They span 0.29 eV, or 88% of the largest.", "with_the_segregation_energy_counted": {"about": "That difference plus the segregation energy is the change in the activation energy of the flux of Te, while it's dilute and in equilibrium with the perfect crystal. A strongly bound one soon fills its sites, and then gains less.", "easiest_direction_less_the_perfect_crystal_eV": {"r²SCAN": -0.24, "PBEsol": -0.34, "RPBE": -0.29}, "agreement": "The methods agree on the sign. In r²SCAN, PBEsol and RPBE that flux has a lower activation energy along the interface. They span 0.10 eV, or 29% of the largest."}, "log10_rates": {"about": "The common logarithm of (kT/h) exp(−E/kT), per second, with that activation energy as E. The prefactor is assumed, and entropies and correlation are left out, so it may be off by a few powers of ten.", "at_100_C": {"easiest direction": {"r²SCAN": -6.6, "PBEsol": -4.9, "RPBE": -4.5, "spread": 2.1}, "perfect crystal": {"r²SCAN": -7.9, "PBEsol": -9.5, "RPBE": -5.2, "spread": 4.3}}, "at_400_C": {"easiest direction": {"r²SCAN": 2.4, "PBEsol": 3.3, "RPBE": 3.5, "spread": 1.1}, "perfect crystal": {"r²SCAN": 1.6, "PBEsol": 0.7, "RPBE": 3.1, "spread": 2.4}}}}, "structures": {"of": "Te in place of Cu, with one Cu vacancy, at the interface, relaxed in r²SCAN", "cell_A": [[7.5849, 4.3791, 0.0], [-7.5849, 4.3791, 0.0], [0.0, 0.0, 22.9093]], "interface_at_z_A": 11.45, "symbols": "Ti Ti Ti N N N Ti Ti Ti N N N Ti Ti Ti N N N Cu Cu Cu Cu Cu Cu Cu Cu Cu Cu Cu Cu N N N Ti Ti Ti N N N Ti Ti Ti N N N N N N Ti Ti Ti N N N Ti Ti Ti N N N N N N Ti Ti Ti N N N Ti Ti Ti N N N Cu Cu Cu Cu Cu Cu Cu Cu Cu Cu Cu Cu Cu Cu Cu Cu Cu Cu Cu Cu Cu Cu Cu Cu Cu Cu Cu Cu Cu Cu Cu Cu Cu Cu Cu Cu Cu Cu Cu Cu Cu Cu Cu Cu Cu Cu Cu Cu Cu Cu Cu Cu Cu Cu Cu Cu Cu Cu Cu Cu Cu Cu Cu Cu Cu Cu Cu Cu Cu Cu Te", "lowest_form_A": [[1.69, 2.92, 18.44], [1.68, 0.01, 18.44], [4.21, 1.46, 18.44], [-0.0, 2.92, 19.38], [5.05, 0.01, 19.52], [2.52, 1.47, 19.52], [-0.84, 7.3, 18.44], [-0.85, 4.39, 18.44], [1.68, 5.84, 18.44], [-2.53, 7.3, 19.38], [2.52, 4.38, 19.52], [-0.0, 5.84, 19.52], [4.22, 7.3, 18.44], [4.21, 4.39, 18.44], [6.73, 5.84, 18.44], [2.52, 7.3, 19.38], [7.58, 4.38, 19.52], [5.05, 5.84, 19.52], [-0.0, 2.92, 21.28], [1.27, 0.71, 21.13], [3.8, 0.76, 21.13], [2.5, 2.93, 21.13], [-2.53, 7.3, 21.28], [-1.26, 5.09, 21.13], [1.27, 5.14, 21.13], [-0.03, 7.31, 21.13], [2.52, 7.3, 21.28], [3.8, 5.09, 21.13], [6.33, 5.14, 21.13], [5.03, 7.31, 21.13], [0.01, 2.92, 12.39], [5.06, -0.01, 12.28], [2.52, 1.43, 12.3], [3.37, -0.0, 13.4], [0.85, 1.46, 13.36], [3.34, 2.92, 13.24], [1.68, 0.0, 14.68], [4.21, 1.47, 14.66], [1.69, 2.93, 14.65], [2.53, 1.47, 15.89], [-0.01, 2.93, 15.89], [5.06, 0.0, 15.9], [0.84, 1.46, 17.12], [3.36, 2.93, 17.12], [3.37, 0.01, 17.12], [-2.53, 7.3, 12.38], [2.52, 4.41, 12.25], [-0.01, 5.84, 12.27], [0.85, 4.39, 13.32], [-1.68, 5.83, 13.36], [0.83, 7.3, 13.35], [-0.84, 4.38, 14.66], [1.68, 5.84, 14.67], [-0.85, 7.3, 14.66], [-0.01, 5.84, 15.89], [-2.54, 7.3, 15.88], [2.52, 4.38, 15.88], [-1.69, 5.84, 17.12], [0.84, 7.3, 17.12], [0.84, 4.38, 17.12], [2.52, 7.31, 12.41], [7.57, 4.38, 12.27], [5.06, 5.84, 12.27], [5.9, 4.39, 13.35], [3.37, 5.84, 13.34], [5.9, 7.3, 13.35], [4.2, 4.38, 14.66], [6.74, 5.84, 14.67], [4.22, 7.3, 14.67], [5.05, 5.85, 15.9], [2.52, 7.3, 15.9], [7.58, 4.38, 15.9], [3.37, 5.84, 17.12], [5.89, 7.3, 17.12], [5.89, 4.38, 17.12], [1.27, 2.19, 0.31], [2.53, 0.02, 0.31], [5.05, 0.01, 0.26], [3.77, 2.2, 0.31], [2.52, 1.48, 2.37], [1.26, 3.67, 2.35], [-1.27, 3.67, 2.35], [-0.0, 1.48, 2.35], [1.27, 0.75, 4.41], [-0.01, 2.95, 4.4], [2.53, 2.95, 4.41], [3.79, 0.75, 4.41], [2.53, 0.02, 6.47], [1.23, 2.24, 6.42], [3.83, 2.24, 6.42], [5.06, 0.02, 6.46], [1.22, 3.76, 8.51], [-0.1, 1.46, 8.55], [-1.27, 3.67, 8.55], [3.81, 0.71, 10.82], [1.21, 0.72, 10.8], [-0.01, 2.92, 10.5], [-1.26, 6.57, 0.31], [0.0, 4.4, 0.31], [2.52, 4.39, 0.27], [1.25, 6.58, 0.31], [-0.0, 5.86, 2.36], [-1.26, 8.05, 2.35], [-3.8, 8.05, 2.35], [-2.54, 5.86, 2.35], [-1.27, 5.14, 4.41], [-2.51, 7.33, 4.4], [0.0, 7.32, 4.42], [1.26, 5.14, 4.41], [-0.02, 4.42, 6.46], [-1.25, 6.6, 6.48], [1.26, 6.59, 6.48], [2.53, 4.42, 6.45], [-1.26, 8.04, 8.55], [0.01, 5.86, 8.61], [-2.45, 5.84, 8.54], [-3.75, 8.15, 8.52], [0.02, 7.27, 10.67], [1.28, 5.03, 10.67], [-1.25, 5.12, 10.66], [-2.53, 7.3, 10.5], [3.79, 6.57, 0.31], [5.06, 4.4, 0.31], [7.58, 4.39, 0.26], [6.3, 6.58, 0.31], [5.05, 5.86, 2.37], [3.79, 8.05, 2.36], [1.26, 8.05, 2.36], [2.52, 5.85, 2.36], [3.8, 5.14, 4.41], [2.53, 7.32, 4.42], [5.05, 7.32, 4.42], [6.33, 5.14, 4.41], [5.07, 4.42, 6.47], [3.8, 6.59, 6.49], [6.31, 6.6, 6.48], [7.58, 4.4, 6.47], [3.84, 8.0, 8.57], [5.04, 5.86, 8.62], [2.52, 5.86, 8.56], [1.22, 8.01, 8.56], [5.07, 7.28, 10.68], [6.28, 5.08, 10.66], [3.74, 5.05, 10.69], [2.53, 7.26, 10.52], [2.53, 1.57, 8.76]], "top_of_the_easiest_route_A": [[1.69, 2.92, 18.44], [1.68, 0.01, 18.44], [4.21, 1.46, 18.44], [-0.0, 2.92, 19.38], [5.05, 0.01, 19.52], [2.52, 1.47, 19.52], [-0.84, 7.3, 18.44], [-0.85, 4.39, 18.44], [1.68, 5.84, 18.44], [-2.53, 7.3, 19.38], [2.52, 4.38, 19.52], [-0.0, 5.84, 19.52], [4.22, 7.3, 18.44], [4.21, 4.39, 18.44], [6.73, 5.84, 18.44], [2.52, 7.3, 19.38], [7.58, 4.38, 19.52], [5.05, 5.84, 19.52], [-0.0, 2.92, 21.28], [1.27, 0.71, 21.13], [3.8, 0.76, 21.13], [2.5, 2.93, 21.13], [-2.53, 7.3, 21.28], [-1.26, 5.09, 21.13], [1.27, 5.14, 21.13], [-0.03, 7.31, 21.13], [2.52, 7.3, 21.28], [3.8, 5.09, 21.13], [6.33, 5.14, 21.13], [5.03, 7.31, 21.13], [0.01, 2.93, 12.37], [5.07, 0.01, 12.27], [2.54, 1.46, 12.26], [3.38, 0.01, 13.34], [0.85, 1.47, 13.33], [3.38, 2.93, 13.42], [1.69, 0.01, 14.66], [4.22, 1.46, 14.67], [1.68, 2.93, 14.67], [2.52, 1.46, 15.9], [0.01, 2.92, 15.89], [5.06, 0.01, 15.89], [0.84, 1.46, 17.12], [3.37, 2.92, 17.12], [3.37, 0.01, 17.12], [-2.53, 7.31, 12.42], [2.54, 4.41, 12.29], [-0.0, 5.85, 12.27], [0.85, 4.39, 13.35], [-1.68, 5.84, 13.34], [0.84, 7.31, 13.34], [-0.84, 4.39, 14.67], [1.68, 5.85, 14.67], [-0.84, 7.31, 14.67], [0.0, 5.85, 15.89], [-2.52, 7.31, 15.9], [2.52, 4.39, 15.9], [-1.68, 5.84, 17.12], [0.84, 7.31, 17.12], [0.84, 4.39, 17.12], [2.54, 7.3, 12.4], [7.59, 4.38, 12.25], [5.06, 5.85, 12.27], [5.91, 4.39, 13.34], [3.38, 5.85, 13.37], [5.9, 7.31, 13.34], [4.22, 4.39, 14.68], [6.74, 5.84, 14.66], [4.22, 7.31, 14.67], [5.06, 5.84, 15.89], [2.53, 7.31, 15.89], [7.59, 4.39, 15.89], [3.37, 5.85, 17.12], [5.9, 7.3, 17.12], [5.9, 4.39, 17.12], [1.25, 2.18, 0.3], [2.52, 0.01, 0.3], [5.03, 0.01, 0.26], [3.76, 2.19, 0.31], [2.5, 1.46, 2.35], [1.24, 3.65, 2.34], [-1.31, 3.66, 2.33], [-0.03, 1.45, 2.33], [1.23, 0.69, 4.35], [-0.07, 2.94, 4.35], [2.51, 2.93, 4.4], [3.75, 0.74, 4.42], [2.48, 0.0, 6.45], [1.13, 2.13, 6.26], [3.76, 2.19, 6.49], [5.0, 0.0, 6.47], [-0.25, 1.35, 8.5], [-1.32, 3.7, 8.52], [2.64, 2.98, 10.9], [3.76, 0.73, 10.64], [1.24, 0.76, 10.61], [-0.0, 2.96, 10.45], [-1.28, 6.56, 0.31], [-0.01, 4.39, 0.3], [2.51, 4.38, 0.26], [1.23, 6.56, 0.31], [-0.03, 5.82, 2.37], [-1.29, 8.03, 2.35], [-3.82, 8.04, 2.36], [-2.56, 5.84, 2.36], [-1.31, 5.1, 4.41], [-2.55, 7.3, 4.43], [-0.04, 7.28, 4.4], [1.24, 5.09, 4.43], [-0.04, 4.37, 6.48], [-1.3, 6.53, 6.49], [1.21, 6.56, 6.49], [2.49, 4.38, 6.5], [-1.23, 7.96, 8.55], [0.01, 5.8, 8.59], [-2.57, 5.84, 8.56], [-3.61, 8.19, 8.6], [0.05, 7.32, 10.64], [1.26, 5.14, 10.67], [-1.27, 5.16, 10.64], [-2.49, 7.31, 10.54], [3.78, 6.56, 0.32], [5.05, 4.39, 0.31], [7.57, 4.38, 0.26], [6.28, 6.57, 0.3], [5.03, 5.84, 2.37], [3.76, 8.04, 2.36], [1.23, 8.02, 2.34], [2.5, 5.83, 2.36], [3.76, 5.11, 4.44], [2.49, 7.28, 4.41], [5.0, 7.31, 4.41], [6.29, 5.11, 4.4], [5.05, 4.4, 6.48], [3.73, 6.57, 6.5], [6.23, 6.59, 6.44], [7.54, 4.33, 6.43], [3.74, 8.11, 8.53], [4.98, 5.95, 8.6], [2.48, 5.85, 8.57], [1.25, 8.04, 8.52], [5.09, 7.37, 10.64], [6.28, 5.12, 10.66], [3.79, 5.21, 10.69], [2.53, 7.34, 10.5], [1.88, 2.56, 8.58]]}, "run_times": ["search for forms and paths on the learned potential PET-MAD, 15 runs (107 to 147 atoms): 2 to 4,133 s each on 8 vCPUs (AMD EPYC, Intel Xeon).", "search for forms and paths on the learned potential PET-MAD, 2 runs (146 to 148 atoms): 1,787 to 6,277 s each on 16 vCPUs (AMD EPYC).", "force constants on the learned potential PET-MAD, from which DFT's optimiser starts, 9 runs (146 to 147 atoms): 45 to 457 s each on 8 vCPUs (AMD EPYC, Intel Xeon).", "r²SCAN relaxations of forms, paths and saddles in the DFT code, 12 runs (146 to 147 atoms): 15 to 116 s each on one H100.", "r²SCAN single point, with a search for lower electronic states, in the DFT code, 16 runs (107 to 147 atoms): 40 to 68 s each on one H100.", "PBEsol stresses of the perfect crystal, for its lattice, in the DFT code (1 atoms): 4 s on 16 vCPUs (AMD EPYC).", "PBEsol single point, with a search for lower electronic states, in the DFT code, 11 runs (107 to 147 atoms): 25 to 33 s each on one H100.", "RPBE stresses of the perfect crystal, for its lattice, in the DFT code (1 atoms): 5 s on 16 vCPUs (AMD EPYC).", "RPBE single point, with a search for lower electronic states, in the DFT code, 11 runs (107 to 147 atoms): 25 to 43 s each on one H100.", "r²SCAN relaxations of forms, paths and saddles in the DFT code, 5 runs (107 to 108 atoms): 264 to 746 s each on 8 vCPUs (AMD EPYC 9755)."]}